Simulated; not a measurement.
{"formula": "TaMoS4", "space_group": "Pm", "property": "magnetic ground state among collinear orders", "method": {"name": "r²SCAN+rVV10", "program": "dft", "known_error": "On insulators without a U in our tests, it told rightly whether a magnet has a net moment or is an antiferromagnet in 124 of 135, missed measured ordered moments by 0.4 μB on average, and gave an order to 9 of 22 that really have none. Its competing phases and elements may have used one too. Put on one zero, their energies agreed within 0.13 meV per atom in nine of ten, but about one magnetic run in fifty ended in another state."}, "notes": ["The moments are spins alone, and a site's is that within a sphere whose radius is about 0.4 of its atom's shortest bond.", "The values with spin–orbit coupling rest on a further run, with no atom moved and the spins started along c. All the others leave it out.", "The ground state's two gaps alone don't show whether spin–orbit coupling has inverted the bands."], "caution": "Some of these results are doubtful; see the notes after them.", "values": {"magnetic_order": "antiferromagnetic", "kind_of_order_is_decided_in_this_method": true, "net_moment_μB_per_formula_unit": 0.0, "site_moments_μB": {"Mo": [0.24, -0.24]}, "with_spin_orbit": {"sizes_of_spin_moments_μB": {"Mo": 0.24}}, "without_it_on_the_same_k_points": {"sizes_of_spin_moments_μB": {"Mo": 0.24}}, "list_of_orders": [{"order": "spins opposed in all of the Mo–Mo pairs at 3.26 Å and none at 6.37 Å", "energy_meV_per_magnetic_atom": -10.8}, {"order": "the ground state's order (spins opposed in all of the Mo–Mo pairs at 3.26 Å and all at 6.37 Å)", "energy_meV_per_magnetic_atom": -9.2}, {"order": "spins opposed in all of the Mo–Mo pairs at 3.26 Å and half at 6.37 Å", "energy_meV_per_magnetic_atom": -8.5}, {"order": "no moments", "energy_meV_per_magnetic_atom": 0}]}, "structure": {"cell": {"a": 5.655, "b": 3.263, "c": 6.372, "beta": 107.36}, "sites": [["Ta", "1a", 0, 0, 0], ["Mo", "1b", 0.4906, 0.5, 0.9996], ["S", "1a", 0.5739, 0, 0.7491], ["S", "1a", 0.7422, 0, 0.25], ["S", "1b", 0.0772, 0.5, 0.7425], ["S", "1b", 0.2501, 0.5, 0.2564]], "relaxed_in": "r²SCAN+rVV10", "starting_structure": "a calculated one from the Materials Project"}, "ground_state": {"method": "r²SCAN+rVV10", "program": "dft", "energy_above_hull_meV_per_atom": 8}, "notes_on_the_results": {"notes": ["By their coarse meshes of k-points, the list's energies can be several meV off.", "Spins are opposed in all of the Mo–Mo pairs at 3.26 Å. The spins form alternating (1 1 −1) layers, 2.7 Å apart.", "This is the lowest state found from 11 collinear starts. The list's distances and energies, per Mo, are from rougher runs with fewer k-points, on the structure relaxed from parallel spins. With the two compared states relaxed and with the full k-points, this state lies 12.6 meV per Mo below the state without moments. The order that is lowest in the list ends 0.6 meV per Mo above this one.", "In r²SCAN+rVV10, a gap as narrow as this crystal's is often half the real one, or less."]}}